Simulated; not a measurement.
{"formula": "RbPa2Se5", "space_group": "Immm", "property": "band gap", "method": {"name": "HSE06, without phonons or spin–orbit coupling", "program": "dft", "known_error": "In our tests HSE06 left no gap in two magnets that are measured to have one of about 1 eV or more."}, "notes": ["The calculation keeps the crystal's symmetry, so it could miss a gap that needs orbitals or charges to order, or atoms to pair.", "The remaining notes are on the crystal's structure and ground state.", "Few compounds of Pa have been made, so a missing competing phase is likelier than usual.", "A partly filled 5f shell has several states in r²SCAN, and a calculation can end in one that is up to 0.1 eV per atom above the lowest, with another gap and another ranking of the magnetic orders.", "r²SCAN puts the filled 5f levels of protactinium too high and the empty ones too low, which can close a gap.", "r²SCAN+rVV10 can give a metal moments that are too large, or that the real one lacks, and can choose the wrong order."], "caution": "The crystal's structure or ground state is in some doubt; see the notes after the results.", "values": {"band_gap_eV": 0.0, "sizes_of_the_largest_moments_within_atomic_spheres_μB": {"Pa": 0.52}}, "structure": {"cell": {"a": 4.294, "b": 7.175, "c": 14.826}, "sites": [["Rb", "2a", 0, 0, 0], ["Pa", "4j", 0.5, 0, 0.3144], ["Se", "2d", 0.5, 0, 0.5], ["Se", "8l", 0, 0.2593, 0.3443]], "relaxed_in": "r²SCAN+rVV10", "starting_structure": "a calculated one from the Open Quantum Materials Database"}, "ground_state": {"method": "r²SCAN+rVV10", "program": "dft", "energy_above_hull_meV_per_atom": 27, "band_gap_eV": 0.0, "band_gap_with_spin_orbit_eV": 0.0, "magnetic_order": "antiferromagnetic", "kind_of_order_is_decided_in_this_method": false}, "notes_on_the_results": {"notes": ["The remaining notes are on the crystal's structure and ground state.", "The crystal lies 27 meV per atom above another structure of this formula, one built by analogy with a form of CsPa₂Se₅, in space group I4/mcm.", "The ground state's moments on protactinium are the spins alone, without the orbital moments that spin–orbit coupling brings. The real moments on protactinium, and their order, may be quite different, or they may vanish.", "The magnetic order is undecided, since the lowest states are too close to rank with confidence.", "Spin–orbit coupling takes the ground state's density of states at the Fermi level from 0.29 to 0.56 per eV per atom. So large a change may come from a sharp peak, and is then unreliable."]}, "run_times": {"this_property": ["HSE06 single point with band energies, 2 runs (16 atoms, 30 k-points, bands at 8 k-points, spin-polarised): 10 to 15 min each on 32 vCPUs (Intel Xeon).", "PBEsol+U single point, 3 runs (16 atoms, 6 k-points, spin-polarised): 23 to 35 s each on 4 vCPUs (Intel Xeon), summing to 90 s.", "PBEsol+U search for the lowest filling of the orbitals (16 atoms, 6 k-points, spin-polarised, light settings): 29 s on 4 vCPUs (Intel Xeon).", "Together these used 14 vCPU-hours."]}}